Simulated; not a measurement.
{"formula": "Sc2Pt3Si5", "space_group": "Cmc2_1", "property": "optical response and colour of a metal", "method": {"name": "r²SCAN", "program": "dft", "known_error": "In our tests on 21 metals, its reflectance near 633 nm missed the measured one by 4 percentage points in the median, but by 19 to 28 in copper, TiN and AuAl₂, and in an earlier test by 38 in VN."}, "notes": ["The spectrum is that of independent particles, without local fields or spin–orbit coupling. The free electrons' damping isn't calculated, but taken as 0.1 eV. The transitions between bands are smeared by 0.1 eV, and their lifetimes, which would smooth peaks and dips, are left out.", "A reflectance is a flat surface's at normal incidence, and the colour is that of its mirror reflection in daylight. They and ε are means over polarisations. The film is free-standing and has that mean ε, and the sunlight is AM1.5G. The sphere is far smaller than the wavelength, and a value for a range is a mean over photon energy.", "The lowest plasmon is taken as the first energy at which ε₁ rises through zero with an ε₂ under 2, or under 5 if that zero is sharp. The strongest peak of energy loss can lie far higher. Over 8 eV ε₁ often grazes zero, so the plasmon can be many eV wide, and another zero could have counted. Its energy hasn't been tested against measurement."], "values": {"unscreened_plasma_energy_of_free_electrons_eV": 1.66, "least_unscreened_plasma_energy_over_polarisations_eV": 1.1, "polarisation_of_plasmon_and_onset": "along a", "lowest_plasmon_eV": 19.73, "interband_onset_eV": null, "reflectance_percent": {"450 nm": 51, "550 nm": 50, "633 nm": 51, "650 nm": 51}, "permittivity_at_633_nm": {"ε1": 12, "ε2": 22}, "interband_ε2": {"0.5 eV": 26, "0.75 eV": 29, "1 eV": 24, "1.25 eV": 22, "1.5 eV": 22, "2 eV": 22, "3 eV": 19, "5 eV": 9.8}, "colour_CIELAB": {"L*": 76, "a*": 0, "b*": -1, "C*": 1}, "sunlight_absorbed_by_an_opaque_piece_percent": 49, "daylight_through_a_10_nm_film_percent": 20, "width_of_hyperbolic_range_eV": 0.0, "absorption_of_a_small_sphere_in_water_um2_per_um3": {"400 to 700 nm": 9.9, "700 to 1350 nm": 3.7}, "mean_interband_ε2_from_800_to_2500_nm": 25}, "structure": {"cell": {"a": 4.09, "b": 23.018, "c": 6.702}, "sites": [["Sc", "4a", 0, 0.0198, 0], ["Sc", "4a", 0, 0.3256, -0.0045], ["Pt", "4a", 0, 0.1061, 0.7323], ["Pt", "4a", 0, 0.2768, 0.5453], ["Pt", "4a", 0, 0.4446, 0.777], ["Si", "4a", 0, 0.1025, 0.3634], ["Si", "4a", 0, 0.2053, 0.8242], ["Si", "4a", 0, 0.2126, 0.2438], ["Si", "4a", 0, 0.3829, 0.4697], ["Si", "4a", 0, 0.4523, 0.1572]], "relaxed_in": "r²SCAN", "starting_structure": "a calculated one from the Alexandria database"}, "ground_state": {"method": "r²SCAN", "program": "dft", "energy_above_hull_meV_per_atom": 46, "magnetic_order": "none"}, "notes_on_the_results": {"notes": ["The free electrons' plasma energy is 1.66 eV (1.9 along a, 1.1 along b and 1.9 along c). The plasmon is given for light polarised along a, where the crystal conducts best. That polarisation's ε₁ first rises through zero at 0.45 eV, but with an ε₂ of 42 that is too damped to count as a plasmon. The lowest zero that is sharp, or has little loss, is the plasmon at 19.73 eV.", "For light polarised along a, the ε₂ of the transitions between bands is already over 1 at 0.3 eV, the lowest energy that is looked at, so no onset is given. A clear window, in which it stays under 1 just above the plasmon, is looked for only where the plasmon lies under 5 eV.", "At 633 nm, depending on the polarisation, it reflects 50% along a, 50% along b and 52% along c, a contrast of 3 points by the unrounded values.", "The absorption of a small sphere of it in water has no strong, clear peak between 0.5 and 5 eV, but rises to 49 μm² per μm³ by 5 eV. The sphere's plasmon needs ε₁ near −3.5 and a small ε₂.", "From 4.00 eV to 6.33 eV, ε₁ is negative for one polarisation and positive for another, and that is the widest of several such stretches. But to count as hyperbolic it has to be larger in size than ε₂ in both, and no such range is 0.05 eV wide. Within that stretch it comes nearest at 4.35 eV, where ε is 1.1 + 12i along a, −0.87 + 10i along b and −0.81 + 10i along c."]}, "run_times": {"this_property": ["r²SCAN single point with independent-particle optics (20 atoms, 288 k-points, 243 bands, k·p interpolation between the k-points): 1.8 min on 16 vCPUs (AMD EPYC)."]}}